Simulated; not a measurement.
{"formula": "Sc4Co3Ga16", "space_group": "P4/mmm", "property": "relaxed structure and formation energy", "method": {"name": "r²SCAN", "program": "dft", "known_error": "On alloys and other crystals with few anions or none in our tests, it missed measured formation enthalpies by 0.05 eV per atom and volumes by 1.5% on average. Its competing phases and elements may have used any of our builds. Put on one zero, their energies agreed within 0.13 meV per atom in nine of ten, but about one magnetic run in fifty ended in another state."}, "notes": ["A learned potential took the relaxation's first steps, and DFT finished it. No distortion of lower symmetry was looked for, except any that an order of spins or orbitals brings, so the crystal may be unstable against one.", "The hull is built from a list of measured and predicted phases of these elements, in the same method. Most of those were relaxed by a learned potential and then loosely by DFT, which in a few left the potential's cell as it was.", "In our tests the cohesive energies of 22 transition metals missed by 0.4 eV per atom on average, and a compound carries its elements' errors in proportion.", "The states at the Fermi level are averaged over about 0.1 eV.", "A label such as Co1 counts that element's sites, in the structure's order.", "The formation energy is relative to hcp Sc (ferromagnetic in r²SCAN, unlike the real metal; the moments lower that metal by about 40 meV per Sc atom), ferromagnetic fcc Co (lower in r²SCAN than its usual form) and α-Ga.", "Our list of phases has no other structure of this formula, so none was compared.", "r²SCAN puts the magnetic metals Cr, Fe and Co too low in energy beside many of their compounds, so one that has been made can seem unstable, most of all where that element is among its competing phases. In our tests, the formation energies of CoSb, Co₂P, Zr₂Co, HfCo₂, FeGe, FeSi and Cr₃Si lay about 0.1 to 0.2 eV per atom above measured ones, but those of Pt's alloys with Cr or Fe (CrPt₃, FePt, FePt₃ and Fe₃Pt) lay about as far below."], "values": {"formation_energy_eV_per_atom": -0.467, "energy_above_hull_meV_per_atom": 3, "cohesive_energy_eV_per_atom": 3.76, "band_gap_eV": 0.0, "states_at_fermi_level_per_eV_per_atom": 0.17, "unenhanced_sommerfeld_coefficient_mJ_per_K2_per_mol_of_atoms": 0.41, "density_g_per_cm3": 6.68, "volume_Å3_per_atom": 15.91, "magnetic_order": "none", "dimensions_of_bonding": 3, "is_polar": false, "nearest_neighbours_Å": {"Co–Ga": 2.31, "Ga–Ga": 2.56, "Sc–Ga": 2.87}, "neighbours": {"Sc": "12 Ga at 2.87 to 2.95 Å", "Co1": "6 Ga (4 at 2.31 and 2 at 2.33 Å) [octahedron]", "Co2": "8 Ga at 2.43 Å [cube]", "Ga1 and Ga3": "1 Co at 2.31 to 2.33 Å, 4 Ga at 2.58 to 2.77 Å and 4 Sc at 2.93 to 2.95 Å", "Ga2": "8 Ga (4 at 2.77 and 4 at 2.87 Å) and 4 Sc at 2.92 Å [cuboctahedron]", "Ga4": "2 Co at 2.43 Å, 7 Ga at 2.56 to 2.93 Å and 2 Sc at 2.87 Å"}, "shortest_distances_of_other_pairs_Å": {"Sc–Co": 3.27}, "lowest_mixture_of_other_formulas": [{"formula": "ScCoGa5", "space_group": "P4/mmm", "share_of_atoms": 0.837, "formation_energy_eV_per_atom": -0.436, "structure_is_from": "the Materials Project"}, {"formula": "Sc3CoGa5", "space_group": "P-62m", "share_of_atoms": 0.098, "formation_energy_eV_per_atom": -0.651, "structure_is_by_analogy": true}, {"formula": "ScGa2", "space_group": "Imma", "share_of_atoms": 0.065, "formation_energy_eV_per_atom": -0.624, "structure_is_from": "the Materials Project"}], "energy_above_that_mixture_meV_per_atom": 3}, "structure": {"cell": {"a": 5.845, "c": 10.71}, "sites": [["Sc", "4i", 0, 0.5, 0.1947], ["Co", "1a", 0, 0, 0], ["Co", "2e", 0, 0.5, 0.5], ["Ga", "2g", 0, 0, 0.2173], ["Ga", "2h", 0.5, 0.5, 0.1948], ["Ga", "4j", 0.2796, 0.2796, 0], ["Ga", "8r", 0.2505, 0.2505, 0.3807]], "relaxed_in": "r²SCAN", "before_relaxation": {"source": "a calculated one from the Alexandria database", "space_group": "P4/mmm", "cell": {"a": 5.9, "c": 10.832}, "sites": [["Sc", "4i", 0, 0.5, 0.1948], ["Co", "1a", 0, 0, 0], ["Co", "2e", 0, 0.5, 0.5], ["Ga", "2g", 0, 0, 0.2165], ["Ga", "2h", 0.5, 0.5, 0.1953], ["Ga", "4j", 0.2788, 0.2788, 0], ["Ga", "8r", 0.2504, 0.2504, 0.3804]]}}, "notes_on_the_results": {"notes": ["The relaxed crystal is itself among the listed phases, one built by analogy with a form of Y₄Co₃Ga₁₆.", "No lower state came from starting with parallel or opposed spins."]}, "run_times": {"relaxation_and_ground_state": ["The learned potential PET-OMat, first guess at the structure, which DFT may not use (23 atoms): 7 s on 4 vCPUs (Intel Xeon).", "r²SCAN single point, 3 runs (23 atoms): from 25 s (100 k-points, light settings) to 48 s (36 k-points, spin-polarised) on 4 vCPUs (Intel Xeon), summing to 1.9 min.", "r²SCAN single point, 9 runs: from 14 s (23 atoms, 100 k-points, spin-polarised, light settings) to 96 s (46 atoms, 54 k-points, spin-polarised, light settings) on 16 vCPUs, summing to 6.4 min.", "r²SCAN relaxation (23 atoms, 100 k-points, 5 steps): 9 s on 16 vCPUs (AMD EPYC).", "r²SCAN single point with band energies (23 atoms, 128 k-points, bands at 72 k-points): 12 s on 16 vCPUs (AMD EPYC).", "Together these used 1.9 vCPU-hours."]}}